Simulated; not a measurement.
{"formula": "AgCdInF6", "space_group": "P4_2nm", "property": "orbital make-up of the electronic states", "method": {"name": "r²SCAN, with Löwdin's projections of the states", "program": "our DFT code", "known_error": "In our tests on 61 crystals, our DFT code and VASP agreed within 0.05 eV on a centre and 1 point on a share nine times in ten, but another choice of orbitals often changes a share by 10 to 60% of itself, and typically moves a centre by 0.1 eV, or by 0.3 for an early metal's d and 0.7 for a metal's p."}, "notes": ["Our DFT code projects the states on free atoms' orbitals, made orthogonal by Löwdin's method, and our own script averages over energy, so counts and shares are approximate.", "A shell's centre is the mean energy of the middle 80% of its filled states, over all its element's atoms, and its marks are the means around their 10% and 90% points. Its count includes its share of the bonds, so a formally empty shell has one too.", "What a shell has below the lowest energy that is counted, as in the 2s bands of N, O and F, is left out, so its count can be short.", "In our tests against measurement (in arXiv:1505.05245 and arXiv:2007.11150), r²SCAN put the d states of Zn and Cd 1.6 to 3.2 eV too high.", "Energies are from the valence-band top, and states are counted down to −12 eV, or −17 for Cd 4d and In 5s. A shell may have gaps between its marks, so its centre is a mean and needn't be a level. Weight in a distant band can pull a mark far out, and the centre too.", "The shares of the highest filled and the lowest empty state are means over any states that are degenerate with them. Those within 0.3 eV can differ, since a flatter band nearby can outweigh that state.", "These states are calculated without spin–orbit coupling, which would split In 5p.", "The remaining notes are on the crystal's structure and ground state.", "r²SCAN puts Cu's and Ag's filled d levels too high, so such a compound's gap is typically 1 to 2 eV too narrow, and can close."], "caution": "Some of these results are doubtful; see the notes after them.", "structure": {"cell": {"a": 5.184, "c": 10.43}, "sites": [["Ag", "2a", 0, 0, 0], ["Cd", "2a", 0, 0, 0.3309], ["In", "2a", 0, 0, 0.666], ["F", "4c", 0.1778, 0.1778, 0.5085], ["F", "4c", 0.1997, 0.1997, 0.8084], ["F", "4c", 0.217, 0.217, 0.1795]], "relaxed_in": "r²SCAN", "starting_structure": "a calculated one from the Alexandria database"}, "values": {"filled_shells": {"Ag 4d": {"electrons_per_atom": 10.0, "centre_eV": -0.74, "lower_mark_eV": -2.3, "upper_mark_eV": -0.1}, "Cd 4d": {"electrons_per_atom": 10.0, "centre_eV": -7.0, "lower_mark_eV": -7.6, "upper_mark_eV": -4.4}, "In 5s": {"electrons_per_atom": 0.4, "centre_eV": -6.67, "lower_mark_eV": -7.8, "upper_mark_eV": -5.0}, "In 5p": {"electrons_per_atom": 0.5, "centre_eV": -4.89, "lower_mark_eV": -6.4, "upper_mark_eV": -3.5}, "F 2p": {"electrons_per_atom": 5.7, "centre_eV": -4.09, "lower_mark_eV": -6.0, "upper_mark_eV": -3.1}}, "shares_within_0.3_eV_of_the_valence_band_top_percent": {"Ag 4d": 83, "F 2p": 15, "the rest": 2}, "shares_within_0.3_eV_of_the_conduction_band_bottom_percent": {"In 5s": 23, "F 2p": 3, "In 5p": 1, "the rest": 73}, "shares_of_the_highest_filled_state_percent": {"Ag 4d": 80, "F 2p": 19, "the rest": 1}, "shares_of_the_lowest_empty_state_percent": {"In 5s": 23, "F 2p": 1, "the rest": 76}}, "ground_state": {"method": "r²SCAN", "program": "our DFT code", "energy_above_hull_meV_per_atom": 33, "magnetic_order": "none"}, "notes_on_the_results": {"notes": ["The rest of the states lies in shells that aren't named, such as most elements' outer s, or in no orbital, as between the atoms. At the conduction-band bottom it is so large that the named shells are a poor description. Most metals' empty p shells aren't projected on, so their neighbours' counts and shares take in part of that weight."]}, "run_times": {"this_property": ["Our DFT code, r²SCAN single point with density of states (18 atoms, 75 k-points, 726-point k-mesh for the density of states): 36 s on 16 vCPUs (Intel Xeon)."]}}